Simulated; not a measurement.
{"formula": "Rb3K3MgCl8", "space_group": "R-3m", "property": "Bader charges", "method": {"name": "r²SCAN+rVV10, with Bader's analysis of the density", "program": "our DFT code", "known_error": "In our tests on over 100 crystals, our DFT code's and VASP's mean charges of an element differed by 0.01 e in the median, and by about 0.3 e at most, in perchlorates, where our DFT code's match a calculation with all the electrons."}, "notes": ["A Bader charge is not an oxidation state: in a salt it's usually smaller, and in an alloy it also counts how the atoms share the space.", "Our own script averages the atoms' charges, and gives any maximum of the density on a bond between two like atoms of a non-metal or metalloid to those atoms.", "The remaining notes are on the crystal's structure and ground state.", "The gap of a halide in r²SCAN+rVV10 is typically 25 to 35% too narrow, by our tests."], "values": {"mean_charges_e": {"Rb": 0.85, "K": 0.86, "Mg": 1.75, "Cl": -0.86}, "mean_basin_volumes_Å3": {"Rb": 27.8, "K": 21.3, "Mg": 5.8, "Cl": 35.9}}, "structure": {"cell": {"a": 8.772, "c": 22.291}, "sites": [["Rb", "9d", 0.5, 0, 0.5], ["K", "9e", 0.5, 0, 0], ["Mg", "3a", 0, 0, 0], ["Cl", "6c", 0, 0, 0.2549], ["Cl", "18h", 0.1383, 0.8617, 0.0656]], "relaxed_in": "r²SCAN+rVV10", "starting_structure": "a calculated one from the Alexandria database"}, "ground_state": {"method": "r²SCAN+rVV10", "program": "our DFT code", "energy_above_hull_meV_per_atom": 41, "magnetic_order": "none"}, "notes_on_the_results": {"notes": ["The basins leave out 11% of the cell, where the density is under 0.001 electrons per bohr³."]}, "run_times": {"this_property": ["Our DFT code, r²SCAN+rVV10 single point with Bader charges (15 atoms, 108 k-points): 39 s on 4 vCPUs (Intel Xeon)."]}}